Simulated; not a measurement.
{"formula": "InP4N7", "space_group": "Pmn2_1", "property": "effective masses", "method": {"name": "r²SCAN without spin–orbit coupling or phonons, as the bare bands' conductivity masses, averaged over each edge's carriers at 300 K", "program": "The DFT code and BoltzTraP2 26.3.1", "known_error": "In our tests against HSE06 with spin–orbit coupling, r²SCAN's mean masses were 8% off for the electrons of 12 semiconductors and 13% off for the holes of nine, which were mostly too light."}, "notes": ["A carrier's mass is the harmonic mean over directions.", "The distance to the next band is the least at one k-point, among the states within 0.1 eV of the edge.", "Coordinates of k are in the reciprocal axes of the conventional cell.", "The remaining notes are on the crystal's structure and ground state.", "The gap in r²SCAN is typically 20 to 30% too narrow, by our tests."], "structure": {"cell": {"a": 12.233, "b": 4.982, "c": 4.672}, "sites": [["In", "2a", 0, 0.1729, 0], ["P", "4b", 0.119, 0.673, 0.4816], ["P", "4b", 0.2477, 0.8212, 0.9547], ["N", "2a", 0, 0.7485, 0.3692], ["N", "4b", 0.1345, 0.7532, 0.8101], ["N", "4b", 0.1511, 0.3699, 0.4084], ["N", "4b", 0.2133, 0.8794, 0.3066]], "relaxed_in": "r²SCAN", "starting_structure": "a calculated one from the Alexandria database"}, "values": {"electron_mass_mₑ": 0.92, "electron_masses_by_direction_mₑ": {"along b": 0.75, "along a": 0.75, "along c": 1.7}, "electron_density_of_states_mass_mₑ": 1.1, "effective_density_of_conduction_states_at_300_K_per_cm3": 2.9e+19, "conduction_bottom_at": "zone-boundary point k = (0, 0.5, 0)", "distance_to_the_next_conduction_band_eV": 0.2, "hole_mass_mₑ": 1.8, "hole_masses_by_direction_mₑ": {"along a": 1.1, "along b": 2.1, "along c": 3.6}, "hole_density_of_states_mass_mₑ": 4.4, "effective_density_of_valence_states_at_300_K_per_cm3": 2.3e+20, "valence_top_at": "near k = (0, 0.35, 0.08)", "distance_to_the_next_valence_band_eV": 0.12}, "ground_state": {"method": "r²SCAN", "program": "dft", "energy_above_hull_meV_per_atom": 61, "magnetic_order": "none"}, "run_times": {"this_property": ["r²SCAN single point with band energies, 6 runs (24 atoms, 32 k-points): from 13 s (bands at 48 k-points) to 50 s (bands at 320 k-points) on 16 vCPUs (AMD EPYC), summing to 2.9 min.", "r²SCAN single point with band energies (24 atoms, 32 k-points, bands at 1 k-point): 16 s on 4 vCPUs (AMD EPYC).", "BoltzTraP2, band interpolation and Boltzmann transport (24 atoms, 6 bands, 608 irreducible k-points): 19 s on 4 vCPUs (AMD EPYC).", "Together these used 48 vCPU-minutes."]}}